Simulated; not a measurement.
{"formula": "CdZnTe2", "space_group": "Cm", "property": "point defect", "of": {"defect": "In on Cd's site", "site": ["Cd", "2a", 0, 0, 0]}, "method": {"name": "DD-RSH-CAM supercell at one k-point, with the atoms held where r²SCAN+rVV10 left them after a search in PBEsol, and corrected for its size", "program": "VASP 6.6.1, with our DFT code for the band gap and the permittivities, and pydefect 0.10.1 for the correction", "known_error": "Seventeen donors' levels were 0.19 eV from measured ones on average, but the six deeper than 0.1 eV were 0.4 off and the worst 1.7."}, "notes": ["Charges from +1 to −1 were calculated, in a supercell of 48 atoms whose images lie 10.6 Å apart. There, at one mean-value k-point, away from Γ, VASP relaxed eleven defect structures with PBEsol, and then, with r²SCAN+rVV10, the best at each charge that the defect held. A relaxation stops, often at its first step in the second functional, once it is predicted to gain under 4 meV more in the first or 8 meV in the second, and that gain is counted. One that runs out of steps may have up to 50 meV left. The size correction (after Kumagai and Oba) uses a static permittivity of 10.0 to 10.6 by axis. Of two sites it is on the one that is lowest at a charge of +1, by 0.01 eV in PBEsol. Its other charges were started only there, and on another site its levels may differ.", "VASP then ran DD-RSH-CAM on four of the defect's structures and on the perfect cell, with the atoms held. Those are the states that were stable in r²SCAN or might become so, and the hybrid hasn't tested any other charge. The valence-band top is the perfect cell's highest level, moved by r²SCAN's step from its k-point to the true top, and the gap of 2.3 eV is DD-RSH-CAM's by our DFT code. These values leave out spin–orbit coupling, which narrows the ground state's gap by 0.25 eV. DD-RSH-CAM's share of exact exchange falls from 100% at short range to 13% at long range, which is the inverse of the crystal's electronic permittivity, and is half way between at 0.4 Å.", "The remaining notes are on the crystal's structure and ground state.", "The gap in r²SCAN+rVV10 is typically 20 to 30% too narrow, by our tests.", "With spin–orbit coupling a gap in r²SCAN+rVV10 is usually too narrow, so it needn't be nearer the real one than the gap without."], "caution": "Some of these results are doubtful; see the notes after them.", "structure": {"cell": {"a": 16.469, "b": 4.433, "c": 7.714, "beta": 117.39}, "sites": [["Cd", "2a", 0, 0, 0], ["Cd", "2a", 0.2414, 0, 0.9093], ["Zn", "2a", 0.4921, 0, 0.4873], ["Zn", "2a", 0.7496, 0, 0.4172], ["Te", "2a", 0.0501, 0, 0.6985], ["Te", "2a", 0.3097, 0, 0.3185], ["Te", "2a", 0.5676, 0, 0.248], ["Te", "2a", 0.8088, 0, 0.7966]], "relaxed_in": "r²SCAN+rVV10", "starting_structure": "a calculated one from the Alexandria database"}, "values": {"host_band_gap_eV": 2.29, "stable_charges": [1, -1], "transition_levels": [{"charges": "+1/-1", "above_valence_band_eV": 1.96, "below_conduction_band_eV": 0.33}]}, "ground_state": {"method": "r²SCAN+rVV10", "program": "our DFT code", "energy_above_hull_meV_per_atom": 19, "magnetic_order": "none"}, "notes_on_the_results": {"notes": ["As the Fermi level rises through the gap, the defect's charge goes from +1 to −1. (+1/−1) lies 1.96 eV above the valence-band top and 0.33 eV below the conduction-band bottom. It takes more than one electron at once (negative U), and there the charge 0 lies 0.18 eV higher.", "Counting from the valence-band top, the study from r²SCAN+rVV10's energies, in HSE06's gap of 1.8 eV, has (+1/−1) at 1.60 eV. That puts (+1/−1) 0.24 eV below HSE06's conduction-band bottom.", "At a charge of +1, it has 4 Te at 2.78 Å, where Cd had 4 Te at 2.80 Å. At a charge of −1, it has 6 Te at 2.91 to 3.54 Å, 1 Zn at 3.11 Å and 1 Cd at 3.17 Å, where Cd had 4 Te at 2.80 Å (of which 1 Te is now 4.61 Å away), and lies 2.2 Å off the site.", "At a charge of −1 it has moved so far that it is really an interstitial beside a vacancy. Only the nearest neighbours are listed, so longer bonds may be left out.", "The remaining notes are on the crystal's structure and ground state.", "Another structure of this formula, one from the Materials Project in space group I-42d, lies 15 meV per atom below the crystal."]}, "run_times": {"this_property": ["Our DFT code, r²SCAN DFPT permittivity and Born charges with their ground state (8 atoms, 96 k-points, 450-point k-mesh for the density and further k-points of its own for the field's response): 2.1 min on 16 vCPUs (AMD EPYC).", "Our DFT code, RPA@r²SCAN dielectric matrix at one q-point with its ground state (8 atoms, 3 k-points, 1,043 empty bands, 150 eV screening cutoff): 31 s on 16 vCPUs (AMD EPYC).", "Our DFT code, DD-RSH-CAM single point (8 atoms, 72 k-points): 2.4 min on 16 vCPUs (AMD EPYC).", "Our DFT code, r²SCAN single point, 2 runs (8 atoms): 11 s (45 k-points) and 26 s (160 k-points) on 4 vCPUs (AMD EPYC).", "Our DFT code, r²SCAN single point with band energies, 2 runs (8 atoms, 45 k-points): 12 s (bands at 5 k-points) and 32 s (bands at 92 k-points) on 4 vCPUs (AMD EPYC).", "Our DFT code, HSE06 single point (8 atoms, 72 k-points): 2.5 min on 16 vCPUs (AMD EPYC).", "Our DFT code, r²SCAN single point with band energies (8 atoms, 80 k-points, bands at 4 k-points): 19 s on 4 vCPUs (AMD EPYC).", "Our DFT code, r²SCAN DFPT Γ-point phonons, permittivity and Born charges with their ground state (8 atoms, 96 k-points, 450-point k-mesh for the density and further k-points of its own for the field's response): 2.1 min on 16 vCPUs (AMD EPYC).", "pydefect, finite-size charge corrections, 18 runs: 2 to 4 s each on 4 vCPUs (AMD EPYC), summing to 47 s.", "Its runs, timed or not, include those on the perfect crystal, and the semilocal search for the defect's structures."]}}